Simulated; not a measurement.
{"formula": "HfB2", "space_group": "P6/mmm", "property": "the elastic constants, and the bulk, shear and Young's moduli", "method": {"name": "small strains, starting from the crystal as relaxed in LAK", "program": "VASP 6.6.1", "run_in": "LAK", "as_run": ["VASP strained the relaxed crystal, in LAK."], "in_general": "The cell is strained slightly along each independent direction, its atoms are relaxed, and the elastic constants are read from the stresses, in the ground state's own method and magnetic order. The moduli are Hill's means for a dense polycrystal at 0 K. They say how a perfect crystal gives at first, and nothing of when it yields or breaks. Our DFT code, VASP or ABINIT gives the forces and stresses, and our own scripts fit the constants to them. Outside our DFT code they also relax the atoms, and they correct VASP's stress for its cutoff."}, "notes": ["VASP strained the relaxed crystal, in LAK."], "values": {"bulk_modulus_in_GPa": 261, "shear_modulus_in_GPa": 258, "Young's_modulus_in_GPa": 583}, "structure": {"cell": {"a": 3.151, "c": 3.508}, "sites": [["Hf", "1a", 0, 0, 0], ["B", "2d", "1/3", "2/3", 0.5]], "relaxed_in": "LAK", "starting_structure": "a measured one from the Crystallography Open Database"}, "notes_on_the_results": {"notes": ["Elastic constants in GPa (atoms relaxed under strains of about 2%, x along a and y in the plane of a and b): C₁₁ = 631, C₁₂ = 62.8, C₁₃ = 124, C₃₃ = 476, C₄₄ = 274.", "A polycrystal, by Hill's mean: bulk modulus 261 GPa, shear modulus 258 GPa, Young's modulus 583 GPa, Poisson's ratio 0.13."]}, "run_times": {"this_calculation": ["The learned potential PET-OMat, finite-difference Hessian to precondition DFT's relaxation, 4 runs (3 atoms): 1 to 11 s each on 4 vCPUs (Intel Xeon), summing to 23 s.", "VASP, LAK relaxation in a fixed cell for the elastic constants, 4 runs (3 atoms, 11,109 k-points): from 20 s (1 step) to 6.9 min (3 steps) on 16 vCPUs, summing to 14 min.", "Together these used 3.6 vCPU-hours."]}}